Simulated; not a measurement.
{"formula": "LaRuRhP2", "space_group": "I-4m2", "property": "relaxed structure and formation energy", "method": {"name": "r²SCAN", "program": "dft", "known_error": "On compounds other than oxides and halides in our tests, it missed measured formation enthalpies by 0.06 eV per atom and volumes by 1.6% on average. Its competing phases and elements may have used any of our builds. Put on one zero, their energies agreed within 0.13 meV per atom in nine of ten, but about one magnetic run in fifty ended in another state."}, "notes": ["A learned potential took the relaxation's first steps, and DFT finished it. No distortion of lower symmetry was looked for, except any that an order of spins or orbitals brings, so the crystal may be unstable against one.", "The hull is built from a list of measured and predicted phases of these elements, in the same method. Most of those were relaxed by a learned potential and then loosely by DFT, which in a few left the potential's cell as it was.", "In our tests the cohesive energies of 22 transition metals missed by 0.4 eV per atom on average, and a compound carries its elements' errors in proportion.", "The states at the Fermi level are averaged over about 0.1 eV.", "Our list of phases has no other structure of this formula, so none was compared."], "structure": {"cell": {"a": 3.947, "c": 11.49}, "sites": [["La", "2a", 0, 0, 0], ["Ru", "2c", 0, 0.5, 0.25], ["Rh", "2d", 0, 0.5, 0.75], ["P", "4e", 0, 0, 0.3576]], "relaxed_in": "r²SCAN", "before_relaxation": {"source": "a calculated one from the Alexandria database", "space_group": "I-4m2", "cell": {"a": 3.978, "c": 11.331}, "sites": [["La", "2a", 0, 0, 0], ["Ru", "2c", 0, 0.5, 0.25], ["Rh", "2d", 0, 0.5, 0.75], ["P", "4e", 0, 0, 0.3605]]}}, "values": {"formation_energy_eV_per_atom": -1.19, "energy_above_hull_meV_per_atom": 5, "cohesive_energy_eV_per_atom": 5.68, "band_gap_eV": 0.0, "states_at_fermi_level_per_eV_per_atom": 0.35, "unenhanced_sommerfeld_coefficient_mJ_per_K2_per_mol_of_atoms": 0.81, "density_g_per_cm3": 7.51, "volume_Å3_per_atom": 17.9, "magnetic_order": "none", "dimensions_of_bonding": 3, "is_polar": false, "nearest_neighbours_Å": {"Rh–P": 2.33, "Ru–P": 2.33, "La–P": 3.23}, "neighbours": {"La": "8 P at 3.23 Å, 4 Ru at 3.48 Å, 4 Rh at 3.48 Å and 4 La at 3.95 Å [LaP₈ cube]", "Ru": "4 P at 2.33 Å, 4 Rh at 2.79 Å and 4 La at 3.48 Å [RuP₄ tetrahedron, angles 106 to 116°]", "Rh": "4 P at 2.33 Å, 4 Ru at 2.79 Å and 4 La at 3.48 Å [RhP₄ tetrahedron, angles 106 to 116°]", "P": "2 Ru at 2.33 Å, 2 Rh at 2.33 Å and 4 La at 3.23 Å"}, "shortest_distances_of_other_pairs_Å": {"Ru–Ru": 3.95, "Rh–Rh": 3.95}, "lowest_mixture_of_other_formulas": [{"formula": "LaRu2P2", "space_group": "I4/mmm", "share_of_atoms": 0.5, "formation_energy_eV_per_atom": -1.155, "structure_is_from": "the Materials Project"}, {"formula": "Rh2P", "space_group": "Fm-3m", "share_of_atoms": 0.3, "formation_energy_eV_per_atom": -0.844, "structure_is_from": "the Materials Project"}, {"formula": "LaP", "space_group": "Fm-3m", "share_of_atoms": 0.2, "formation_energy_eV_per_atom": -1.823, "structure_is_from": "the Materials Project"}], "energy_above_that_mixture_meV_per_atom": 5}, "notes_on_the_results": {"notes": ["Through its 8 P, La shares faces with 4 La, edges with 4 La, 4 Ru and 4 Rh, and corners with 8 Ru and 8 Rh. Through its 4 P, Ru shares edges with 4 La and 4 Rh, and corners with 8 La and 4 Ru (Ru–P–Ru 116°). Through its 4 P, Rh shares edges with 4 La and 4 Ru, and corners with 8 La and 4 Rh (Rh–P–Rh 116°).", "The formation energy is relative to double hcp La, hcp Ru, fcc Rh and black P (measured enthalpies usually start from red P or else from white P, which lies higher).", "No lower state came from starting with parallel or opposed spins."]}, "run_times": {"relaxation_and_ground_state": ["The learned potential PET-MAD, first guess at the structure, which DFT may not use (5 atoms): 20 s on 4 vCPUs (AMD EPYC).", "r²SCAN single point, 10 runs: from 6 s (5 atoms, 400 k-points, light settings) to 24 s (10 atoms, 200 k-points, spin-polarised, light settings) on 4 vCPUs (AMD EPYC), summing to 2.0 min.", "r²SCAN single point (10 atoms, 288 k-points, spin-polarised, light settings): 14 s on 16 vCPUs (AMD EPYC).", "r²SCAN relaxation (5 atoms, 400 k-points, 6 steps): 15 s on 4 vCPUs (AMD EPYC).", "r²SCAN single point with band energies (5 atoms, 512 k-points, bands at 210 k-points): 15 s on 4 vCPUs (AMD EPYC).", "Together these used 15 vCPU-minutes."]}}